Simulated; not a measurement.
{"formula": "Ba3MgGeN4", "space_group": "Pnna", "property": "band gap", "method": {"name": "HSE06, without phonons or spin–orbit coupling, but for the values that name the coupling", "program": "dft", "known_error": "In our tests on 150 semiconductors to which it gave 1 to 4 eV, HSE06 missed the measured gap by 0.3 eV on average, and was up to about 1 eV too narrow in ionic ones."}, "notes": ["HSE06's band edges were sought on its k-mesh, at points where the ground state's bands lie at or near their edges, and where its own levels pointed to a narrower gap. So a place that symmetry doesn't fix is usually taken from those bands, and is only rough.", "Coordinates of k are in the reciprocal axes of the conventional cell."], "values": {"band_gap_eV": 2.38, "gap_type": "indirect", "valence_top_at": "zone-boundary point k = (0, 0.5, 0.5)", "conduction_bottom_at": "Γ", "least_direct_gap_eV": 2.58, "least_direct_gap_at": "near k = (0, 0, 0.11)", "band_gap_with_spin_orbit_eV": 2.37}, "structure": {"cell": {"a": 6.217, "b": 10.576, "c": 10.141}, "sites": [["Ba", "4c", 0.25, 0, 0.0904], ["Ba", "8e", 0.1147, 0.1558, 0.41], ["Mg", "4d", 0.6618, 0.25, 0.25], ["Ge", "4c", 0.25, 0, 0.7666], ["N", "8e", 0.0282, 0.0838, 0.6661], ["N", "8e", 0.1315, 0.6352, 0.6334]], "relaxed_in": "r²SCAN", "starting_structure": "a calculated one from the Materials Project"}, "ground_state": {"method": "r²SCAN", "program": "dft", "energy_above_hull_meV_per_atom": 0, "band_gap_eV": 1.83, "magnetic_order": "none"}, "notes_on_the_results": {"notes": ["The gap with spin–orbit coupling is HSE06's, less the 0.01 eV that the coupling takes from the gap in r²SCAN on this structure."]}, "run_times": {"this_property": ["HSE06 single point with band energies (36 atoms, 16 k-points, bands at 2 k-points): 36 s on 32 vCPUs (AMD EPYC).", "r²SCAN+SOC single point with band energies (36 atoms, 16 k-points, with a search for the band edges over many further k-points): 45 s on 16 vCPUs (AMD EPYC).", "Together these used 31 vCPU-minutes.", "Of these, the runs added for a study of the band edges with spin–orbit coupling (methods run: r²SCAN+SOC) used 12 vCPU-minutes.", "A calculation may also rest on runs that weren't added for it."]}}